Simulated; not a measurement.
{"formula": "LiTi2O4", "space_group": "P2/m", "property": "phonon spectrum", "method": {"name": "harmonic phonons by finite displacements in r²SCAN+U", "program": "Our DFT code for the forces and phonopy 4.13 for the interpolation, with our own scripts for the force constants and sums", "known_error": "In our tests of r²SCAN, 11 of 136 crystals with a measured structure had an imaginary mode, and in 7 crystals whose lowest mode was at 20i to 73i cm⁻¹, VASP's lay within 9 cm⁻¹ of it."}, "notes": ["The force constants are from frozen waves at 8 distinct wavevectors, on a superlattice that is at least 11 Å across.", "The k-mesh stands for a supercell 41 Å across, and not the 48 or more that we aim at in a metal, to keep within our limits on one calculation's memory and time.", "The electrons are smeared by 0.15 eV, which weakens any anomaly that comes from the Fermi surface.", "The zone's boundary is listed only where a wave doubles the cell.", "The forces are those of its calculated ferrimagnetic order at 0 K.", "r²SCAN can invent an imaginary mode in a magnetic metal: in our test it gave a stable ferromagnet (hcp Co) a large one, in two programs.", "The k-points can move a metal's low modes far: in our tests a denser mesh raised one by half in one metal, and made a large imaginary one real in another.", "The spectrum is that of this magnetic state, and weak moments that the real metal lacks could hide an instability.", "The dispersion's lines are in the reciprocal axes of the conventional cell, and run from Γ up to the wave that doubles the primitive cell. A point with * is interpolated, which is least sure for the lowest branches, and can make a real mode imaginary.", "A negative frequency is an imaginary one.", "Wavevectors q are in the reciprocal axes of the conventional cell.", "The remaining notes are on the crystal's structure and ground state.", "The crystal's structure is within 0.1 Å of space group C2/m.", "r²SCAN+U can choose the wrong magnetic order, or give one to a crystal that really has none.", "A U can give moments to a compound with one d electron that really has none, as it does the metal SrVO₃, and VO₂, whose ions really pair.", "With a U, an order of the d orbitals can distort a crystal far more than it really does."], "caution": "Some of these results are doubtful; see the notes after them.", "structure": {"cell": {"a": 5.99, "b": 5.915, "c": 8.477, "beta": 90.53}, "sites": [["Li", "2m", 0.2448, 0, 0.3725], ["Li", "2n", 0.2529, 0.5, 0.1234], ["Ti", "1a", 0, 0, 0], ["Ti", "1d", 0.5, 0, 0], ["Ti", "1f", 0, 0.5, 0.5], ["Ti", "1h", 0.5, 0.5, 0.5], ["Ti", "4o", 0.2533, 0.2521, 0.7505], ["O", "2m", 0.0269, 0, 0.7656], ["O", "2m", 0.4809, 0, 0.767], ["O", "2n", 0.0235, 0.5, 0.7335], ["O", "2n", 0.4762, 0.5, 0.7391], ["O", "4o", 0.2452, 0.2748, 0.5146], ["O", "4o", 0.2582, 0.2298, 0.9821]], "relaxed_in": "r²SCAN+U (U = 1.4 eV on Ti)", "starting_structure": "a measured one from the Crystallography Open Database"}, "values": {"has_imaginary_modes": true, "most_imaginary_frequency_cm-1": -535, "most_imaginary_at": "q = (1/2, 0, 1/2)", "highest_frequency_cm-1": 660, "optical_frequencies_at_gamma_cm-1": [-491, -460, 74, 92, 103, 107, 120, 126, 128, 160, 179, 182, 187, 197, 210, 233, 233, 271, 290, 290, 310, 315, 317, 323, 330, 331, 333, 338, 348, 349, 355, 357, 358, 359, 368, 368, 369, 374, 378, 378, 382, 382, 393, 400, 401, 404, 406, 410, 412, 416, 417, 422, 422, 424, 430, 430, 438, 454, 460, 464, 473, 475, 480, 493, 499, 504, 505, 515, 523, 534, 548, 549, 566, 568, 572, 574, 575, 584, 587, 594, 636], "frequencies_at_zone_boundary_cm-1": {"q = (1/2, 0, 1/2)": [-535, -406, 73, 74, 90, 94, 94, 96, 104, 115, 126, 142, 160, 176, 192, 196, 208, 213, 239, 244, 258, 291, 299, 306, 315, 323, 325, 332, 332, 336, 338, 340, 342, 346, 351, 352, 354, 360, 362, 364, 369, 375, 381, 382, 383, 387, 392, 393, 398, 405, 407, 420, 422, 428, 428, 436, 440, 440, 445, 451, 452, 454, 466, 467, 469, 494, 497, 499, 501, 501, 508, 519, 532, 536, 539, 543, 554, 559, 567, 573, 599, 600, 642, 660], "q = (0, 0, 1/2)": [-502, -434, -81, 84, 85, 86, 86, 114, 119, 131, 136, 138, 142, 144, 152, 155, 201, 210, 222, 260, 273, 280, 282, 299, 312, 318, 320, 327, 331, 341, 344, 345, 349, 351, 356, 358, 358, 364, 369, 370, 380, 385, 389, 392, 393, 396, 398, 403, 404, 409, 410, 412, 414, 414, 416, 427, 434, 439, 445, 450, 451, 463, 464, 464, 471, 473, 484, 501, 505, 514, 520, 522, 525, 545, 547, 554, 556, 565, 569, 577, 584, 588, 626, 631], "q = (1/2, 0, 0)": [-469, -464, 54, 91, 94, 98, 105, 109, 132, 135, 142, 146, 156, 157, 193, 195, 201, 217, 224, 229, 247, 252, 297, 310, 313, 317, 317, 330, 330, 331, 341, 341, 343, 348, 351, 360, 362, 363, 365, 371, 376, 378, 383, 386, 387, 396, 399, 399, 401, 402, 408, 417, 418, 424, 427, 428, 432, 434, 446, 446, 458, 464, 465, 471, 478, 487, 498, 500, 504, 512, 516, 516, 523, 524, 527, 528, 555, 567, 581, 582, 594, 601, 637, 646], "q = (1/2, 1/2, 1/2)": [-95, 109, 126, 127, 137, 142, 142, 149, 149, 157, 159, 181, 188, 197, 201, 201, 214, 241, 251, 252, 259, 266, 271, 303, 313, 315, 317, 336, 338, 338, 340, 342, 346, 349, 352, 359, 361, 366, 368, 372, 374, 381, 383, 383, 385, 392, 397, 405, 405, 412, 413, 414, 418, 425, 426, 427, 428, 429, 436, 446, 449, 455, 456, 465, 493, 495, 503, 505, 508, 510, 515, 517, 530, 530, 532, 564, 573, 576, 577, 582, 592, 599, 603, 605], "q = (1/2, 1/2, 0)": [76, 105, 107, 111, 111, 123, 141, 150, 158, 169, 172, 184, 187, 204, 208, 219, 229, 230, 234, 242, 263, 274, 294, 299, 307, 315, 320, 323, 324, 328, 331, 333, 338, 349, 362, 363, 364, 364, 375, 376, 381, 385, 386, 387, 392, 399, 400, 404, 408, 409, 415, 416, 416, 418, 424, 425, 435, 437, 439, 446, 454, 456, 459, 460, 488, 491, 495, 498, 502, 512, 521, 522, 530, 544, 548, 569, 570, 571, 573, 583, 590, 592, 593, 594], "q = (0, 1/2, 0)": [85, 93, 93, 105, 120, 129, 131, 133, 140, 144, 151, 185, 191, 193, 200, 207, 222, 229, 250, 256, 278, 280, 283, 291, 319, 319, 320, 322, 330, 338, 339, 351, 354, 356, 356, 361, 362, 364, 373, 373, 375, 375, 376, 379, 390, 390, 394, 398, 402, 404, 408, 414, 426, 431, 434, 436, 437, 445, 449, 451, 454, 454, 473, 475, 477, 478, 488, 500, 512, 513, 526, 528, 532, 532, 532, 543, 552, 554, 572, 578, 584, 592, 626, 631], "q = (0, 1/2, 1/2)": [91, 91, 94, 95, 109, 112, 116, 137, 144, 168, 175, 187, 190, 204, 208, 217, 220, 228, 236, 271, 273, 286, 288, 294, 316, 318, 321, 331, 333, 336, 336, 345, 348, 350, 352, 358, 358, 361, 363, 366, 368, 375, 380, 383, 387, 390, 396, 398, 404, 409, 412, 426, 427, 434, 436, 437, 438, 448, 451, 454, 457, 459, 463, 477, 479, 483, 483, 491, 497, 501, 517, 529, 534, 539, 542, 545, 555, 555, 560, 560, 598, 601, 629, 641]}, "dispersion_cm-1": {"(ζ, 0, 0)": {"ζ = 0": [-491, -460, 0, 0, 0, 74, 92, 103, 107, 120, 126, 128, 160, 179, 182, 187, 197, 210, 233, 233, 271, 290, 290, 310, 315, 317, 323, 330, 331, 333, 338, 348, 349, 355, 357, 358, 359, 367, 368, 369, 374, 378, 378, 382, 382, 393, 400, 401, 404, 406, 410, 412, 416, 417, 422, 422, 424, 430, 430, 438, 454, 460, 464, 473, 475, 480, 493, 499, 504, 505, 515, 523, 534, 548, 549, 566, 568, 572, 574, 575, 583, 587, 594, 636], "ζ = 1/4*": [-483, -459, 52, 64, 75, 93, 103, 104, 118, 123, 132, 141, 149, 170, 174, 195, 196, 215, 232, 238, 248, 282, 295, 307, 310, 313, 325, 325, 331, 333, 343, 345, 353, 353, 354, 358, 362, 363, 364, 369, 375, 382, 383, 388, 391, 391, 392, 398, 403, 405, 407, 410, 416, 421, 425, 425, 434, 435, 442, 442, 448, 463, 463, 468, 479, 484, 491, 500, 504, 508, 510, 516, 529, 529, 539, 553, 561, 569, 577, 580, 589, 597, 623, 639], "ζ = 1/2": [-469, -464, 54, 91, 94, 98, 105, 109, 132, 135, 142, 146, 156, 157, 193, 195, 201, 217, 224, 229, 247, 252, 297, 310, 313, 317, 317, 330, 330, 331, 341, 341, 343, 348, 351, 360, 362, 363, 365, 371, 376, 378, 383, 386, 387, 396, 399, 399, 401, 402, 408, 417, 418, 424, 427, 428, 432, 434, 446, 446, 458, 464, 465, 471, 478, 487, 498, 500, 504, 512, 516, 516, 523, 524, 527, 528, 555, 567, 581, 582, 594, 601, 637, 646]}, "(0, ζ, 0)": {"ζ = 0": [-491, -460, 0, 0, 0, 74, 92, 103, 107, 120, 126, 128, 160, 179, 182, 187, 197, 210, 233, 233, 271, 290, 290, 310, 315, 317, 323, 330, 331, 333, 338, 348, 349, 355, 357, 358, 359, 367, 368, 369, 374, 378, 378, 382, 382, 393, 400, 401, 404, 406, 410, 412, 416, 417, 422, 422, 424, 430, 430, 438, 454, 460, 464, 473, 475, 480, 493, 499, 504, 505, 515, 523, 534, 548, 549, 566, 568, 572, 574, 575, 583, 587, 594, 636], "ζ = 1/4*": [-335, -300, 52, 56, 104, 107, 108, 116, 133, 134, 134, 157, 170, 170, 174, 189, 203, 205, 231, 241, 268, 288, 292, 295, 305, 319, 323, 324, 334, 340, 340, 343, 350, 353, 356, 360, 363, 365, 368, 371, 371, 375, 381, 383, 385, 388, 394, 396, 399, 404, 408, 413, 423, 426, 427, 430, 431, 440, 444, 451, 462, 462, 473, 476, 481, 483, 496, 497, 507, 511, 512, 515, 529, 541, 549, 560, 560, 566, 569, 579, 587, 592, 605, 636], "ζ = 1/2": [85, 93, 93, 105, 120, 129, 131, 133, 140, 144, 151, 185, 191, 193, 200, 207, 222, 229, 250, 256, 278, 280, 283, 291, 319, 319, 320, 322, 330, 338, 339, 351, 354, 356, 356, 361, 362, 364, 373, 373, 375, 375, 376, 379, 390, 390, 394, 398, 402, 404, 408, 414, 426, 431, 434, 436, 437, 445, 449, 451, 454, 454, 473, 475, 477, 478, 488, 500, 512, 513, 526, 528, 532, 532, 532, 543, 552, 554, 572, 578, 584, 592, 626, 631]}, "(0, 0, ζ)": {"ζ = 0": [-491, -460, 0, 0, 0, 74, 92, 103, 107, 120, 126, 128, 160, 179, 182, 187, 197, 210, 233, 233, 271, 290, 290, 310, 315, 317, 323, 330, 331, 333, 338, 348, 349, 355, 357, 358, 359, 367, 368, 369, 374, 378, 378, 382, 382, 393, 400, 401, 404, 406, 410, 412, 416, 417, 422, 422, 424, 430, 430, 438, 454, 460, 464, 473, 475, 480, 493, 499, 504, 505, 515, 523, 534, 548, 549, 566, 568, 572, 574, 575, 583, 587, 594, 636], "ζ = 1/4*": [-498, -446, -16, 48, 59, 73, 92, 103, 103, 125, 126, 134, 147, 162, 171, 180, 197, 219, 226, 240, 277, 285, 292, 296, 315, 318, 322, 326, 335, 336, 339, 347, 351, 352, 355, 356, 362, 364, 369, 371, 376, 379, 386, 387, 390, 395, 400, 401, 403, 410, 412, 414, 414, 416, 420, 420, 426, 434, 438, 442, 450, 458, 469, 470, 473, 482, 484, 498, 503, 511, 517, 522, 539, 543, 549, 554, 562, 566, 571, 578, 578, 592, 612, 635], "ζ = 1/2": [-502, -434, -81, 84, 85, 86, 86, 114, 119, 131, 136, 138, 142, 144, 152, 155, 201, 210, 222, 260, 273, 280, 282, 299, 312, 318, 320, 327, 331, 341, 344, 345, 349, 351, 356, 358, 358, 364, 369, 370, 380, 385, 389, 392, 393, 396, 398, 403, 404, 409, 410, 412, 414, 414, 416, 427, 434, 439, 445, 450, 451, 463, 464, 464, 471, 473, 484, 501, 505, 514, 520, 522, 525, 545, 547, 554, 556, 565, 569, 577, 584, 588, 626, 631]}}, "density_of_states": {"bin_width_cm-1": 40, "percent_of_modes": [0, 1, 5, 6, 4, 4, 3, 5, 12, 13, 12, 8, 8, 7, 6, 2, 0], "percent_imaginary": 2.0}, "mean_frequency_cm-1": null, "zero_point_energy_meV_per_atom": null, "vibrational_entropy_J_per_K_mol_atoms": null, "isochoric_heat_capacity_J_per_K_mol_atoms": null}, "measured": ["The measured highest Raman-active phonon that isn't an LO mode is 625 cm⁻¹, at 294 K, by Raman scattering, on a single-crystalline film (Chen et al., arXiv:1705.05568, 2017).", "A measured frequency includes anharmonicity, which a harmonic one leaves out, and a mode that the measurement doesn't see can lie higher.", "Measured on LiTi2O4 (Fd-3m): highest zone-centre phonon 625.4 cm⁻¹ (film, 294 K, polarised Raman scattering)."], "ground_state": {"method": "r²SCAN+U", "program": "our DFT code", "energy_above_hull_meV_per_atom": 2, "magnetic_order": "ferrimagnetic", "kind_of_order_is_decided_in_this_method": false}, "notes_on_the_results": {"notes": ["The imaginary modes weren't calculated again with more k-points, although too few can make one where the bands are steep.", "There are imaginary modes at 5 of the 8 wavevectors that were calculated. The lowest calculated mode is 535i cm⁻¹ at q = (1/2, 0, 1/2). It has 96% of its kinetic energy on O, and moves the atoms mostly along b. O moves furthest. So the crystal, as calculated, would distort at 0 K.", "The sums over the modes don't count as values, since they need every mode to be real. With every imaginary mode, which is 2.0% of all, taken as a real one of the same size, the sums over the zone give a mean frequency of 368 cm⁻¹, a zero-point energy of 68.5 meV per atom, and at 298 K an entropy of 16.6 and a heat capacity of 19.0 J/(K·mol of atoms).", "It's calculated as a metal, without LO–TO splitting, so if the real crystal has a gap, the top of each band of modes may be too low.", "Its d or f orbitals are ordered, and how its modes split depends on which of their states the search found.", "The remaining notes are on the crystal's structure and ground state.", "The crystal's relaxation began in space group Fd-3m with 14 atoms in the primitive cell, and didn't keep that symmetry.", "The magnetic order is undecided, since the runs disagree on how the lowest states rank.", "Against the structure on which the magnetic orders were first compared, the lowest one's relaxation strains the crystal by up to 2.0% and shifts atoms by up to 0.08 Å.", "The crystal comes out as a metal with its U, which suits insulators: a U favours moments, and an order of charges or orbitals that would open a gap can be missed."]}, "run_times": {"this_property": ["Our DFT code, r²SCAN+U single point, 224 runs (spin-polarised): from 53 s (28 atoms, 192 k-points) to 16 min (56 atoms, 96 k-points) on 16 vCPUs, summing to 21 h.", "phonopy, phonon spectrum and thermal properties from given force constants (28 atoms): 4 s on 4 vCPUs (AMD EPYC).", "phonopy, phonon density of states from given force constants (28 atoms): 2 s on 4 vCPUs (AMD EPYC).", "phonopy, phonon dispersion from given force constants (28 atoms): 2 s on 4 vCPUs (AMD EPYC).", "Together these used 337 vCPU-hours."]}}